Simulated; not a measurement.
{"material": "amorphous Si₀.₉B₀.₁O₁.₁₉N₀.₅₁ on 4H-SiC", "family": "amorphous insulators on GaN and silicon carbide", "design": {"channel": "4H-SiC", "host": "Si", "guest": "B", "share": 0.1, "nitrogen": 0.3}, "what": "one periodic stack of amorphous Si₀.₉B₀.₁O₁.₁₉N₀.₅₁ and 4H-SiC(0001), with two interfaces", "formula": "B4C120H24N24O56Si157", "method": "Quenched from the melt with the learned potential PET-MAD, and partly relaxed in r²SCAN with the channel's inner planes held. The barriers use this stack's line-up, HSE06 edges for the channel, and dielectric-dependent PBE0 edges for the vibrating glass. The channel is two mirrored halves, whose backs are capped with hydrogen and face each other across a gap.", "check_against_measurements": {"summary": "Barriers for holes were compared with 18 photoemission values from three groups, mostly of simple oxides on GaN. A change of insulator within one group's values was 0.63 eV off, against 1.03 eV for predicting no change, but among the metal oxides alone it was hardly better than predicting no change. Barriers for electrons failed the same check (1.6 eV off, no better than no change), and oxynitrides, the interface's own dipole and the other properties are unchecked.", "properties": {"barrier for holes": {"bar": "missed, with an error in a change of 0.63 eV, where 0.5 was allowed and predicting no change gives 1.03", "least_change_taken_as_resolved": "0.65 eV"}}, "failed": {"barrier for electrons": "an error in a change of 1.63 eV, against a bar of 0.50 and 1.60 for predicting no change"}}, "known_limit": "Against 12 measured cases on GaN and SiC, ten of this method's conduction edges were within about 0.8 eV, as often high as low. MgO's was about 3 eV too low, and that of an oxide of Al and Ti 1.5 eV too high. So a change in the barrier for electrons between insulators was no better than predicting none.", "caveats": ["By our own rule, a cell is partly crystallised if its cations' strongest Bragg peak is over half a perfect crystal's. Glassy ones have 0.15 to 0.4 of it, and some lie between.", "The hybrid's gaps of these glasses can miss those of real films by about 2 eV either way. Silica's is 9.9 eV against a measured 8.9 (Afanas'ev and Stesmans, 2000), and MgO's barriers on GaN are 2.3 eV for holes and 0.1 for electrons, against a measured 1.2 and 2.8 (Supardan and colleagues, 2019)."], "against_photoemission": "This very pair wasn't compared. In the check's SiO₂ on 4H-SiC, the insulator's conduction edge over the channel's valence edge is 0.13 eV above one group's measured value, and the barrier for holes is 0.88 eV above one group's measured value. Nitrogen moves the valence edge, and this design may miss by another amount.", "quench_ps": 13.8, "partly_crystallised": false, "strongest_bragg_peak_of_the_cations": 0.206, "barriers_ev": {"electrons": 2.698, "holes": 1.372}, "r2scan_gap_at_one_k_point_ev": 1.581, "largest_force_left_ev_angstrom": 0.076, "structure_from_learned_potential": {"lattice_angstrom": [[9.228, 5.328, 0.0], [-9.228, 5.328, 0.0], [0.0, 0.0, 45.647]], "sites_fractional": [["Si", 0.0008, 0.5009, 0.6], ["Si", 0.1624, 0.846, 0.6016], ["Si", 0.9946, 0.0096, 0.6014], ["Si", 0.168, 0.3361, 0.5995], ["Si", 0.3288, 0.6686, 0.5981], ["Si", 0.3398, 0.1738, 0.5989], ["Si", 0.5011, 0.5158, 0.6009], ["Si", 0.6633, 0.8341, 0.5995], ["Si", 0.5013, 0.0068, 0.601], ["Si", 0.6752, 0.3481, 0.6021], ["Si", 0.8364, 0.6826, 0.5999], ["Si", 0.8269, 0.166, 0.601], ["C", 0.164, 0.674, 0.5877], ["C", 0.334, 0.0032, 0.5866], ["C", 0.1679, 0.1696, 0.5872], ["C", 0.331, 0.5036, 0.5853], ["C", 0.4968, 0.8363, 0.5869], ["C", 0.5054, 0.3456, 0.5885], ["C", 0.6682, 0.6723, 0.5854], ["C", 0.8284, 0.0025, 0.586], ["C", 0.6661, 0.1754, 0.5875], ["C", 0.8383, 0.5112, 0.5874], ["C", 0.0004, 0.8453, 0.5861], ["C", 0.9974, 0.3322, 0.5865], ["Si", 0.1659, 0.6682, 0.5454], ["Si", 0.3331, 0.9998, 0.5452], ["Si", 0.1663, 0.1665, 0.5453], ["Si", 0.3329, 0.5003, 0.5446], ["Si", 0.4995, 0.8339, 0.5451], ["Si", 0.5016, 0.3361, 0.5459], ["Si", 0.6671, 0.6675, 0.5448], ["Si", 0.8326, 0.0001, 0.545], ["Si", 0.6666, 0.1685, 0.5456], ["Si", 0.8341, 0.5019, 0.5455], ["Si", 0.0001, 0.8358, 0.5451], ["Si", 0.999, 0.3325, 0.5452], ["C", 0.1667, 0.5, 0.5315], ["C", 0.3333, 0.8333, 0.5315], ["C", 0.1667, 1.0, 0.5315], ["C", 0.3333, 0.3333, 0.5315], ["C", 0.5, 0.6667, 0.5315], ["C", 0.5, 0.1667, 0.5315], ["C", 0.6667, 0.5, 0.5315], ["C", 0.8333, 0.8333, 0.5315], ["C", 0.6667, 1.0, 0.5315], ["C", 0.8333, 0.3333, 0.5315], ["C", 0.0, 0.6667, 0.5315], ["C", 0.0, 0.1667, 0.5315], ["Si", 0.1667, 0.5, 0.49], ["Si", 0.3333, 0.8333, 0.49], ["Si", 0.1667, 1.0, 0.49], ["Si", 0.3333, 0.3333, 0.49], ["Si", 0.5, 0.6667, 0.49], ["Si", 0.5, 0.1667, 0.49], ["Si", 0.6667, 0.5, 0.49], ["Si", 0.8333, 0.8333, 0.49], ["Si", 0.6667, 1.0, 0.49], ["Si", 0.8333, 0.3333, 0.49], ["Si", 0.0, 0.6667, 0.49], ["Si", 0.0, 0.1667, 0.49], ["C", 0.1667, 0.6667, 0.4762], ["C", 0.3333, 0.0, 0.4762], ["C", 0.1667, 0.1667, 0.4762], ["C", 0.3333, 0.5, 0.4762], ["C", 0.5, 0.8333, 0.4762], ["C", 0.5, 0.3333, 0.4762], ["C", 0.6667, 0.6667, 0.4762], ["C", 0.8333, 0.0, 0.4762], ["C", 0.6667, 0.1667, 0.4762], ["C", 0.8333, 0.5, 0.4762], ["C", 0.0, 0.8333, 0.4762], ["C", 0.0, 0.3333, 0.4762], ["Si", 0.1667, 0.6667, 0.4349], ["Si", 0.3333, 0.0, 0.4349], ["Si", 0.1667, 0.1667, 0.4349], ["Si", 0.3333, 0.5, 0.4349], ["Si", 0.5, 0.8333, 0.4349], ["Si", 0.5, 0.3333, 0.4349], ["Si", 0.6667, 0.6667, 0.4349], ["Si", 0.8333, 0.0, 0.4349], ["Si", 0.6667, 0.1667, 0.4349], ["Si", 0.8333, 0.5, 0.4349], ["Si", 0.0, 0.8333, 0.4349], ["Si", 0.0, 0.3333, 0.4349], ["C", 1.0, 0.5, 0.4212], ["C", 0.1667, 0.8333, 0.4212], ["C", 0.0, 0.0, 0.4212], ["C", 0.1667, 0.3333, 0.4212], ["C", 0.3333, 0.6667, 0.4212], ["C", 0.3333, 0.1667, 0.4212], ["C", 0.5, 0.5, 0.4212], ["C", 0.6667, 0.8333, 0.4212], ["C", 0.5, 1.0, 0.4212], ["C", 0.6667, 0.3333, 0.4212], ["C", 0.8333, 0.6667, 0.4212], ["C", 0.8333, 0.1667, 0.4212], ["Si", 1.0, 0.5, 0.3797], ["Si", 0.1667, 0.8333, 0.3797], ["Si", 0.0, 0.0, 0.3797], ["Si", 0.1667, 0.3333, 0.3797], ["Si", 0.3333, 0.6667, 0.3797], ["Si", 0.3333, 0.1667, 0.3797], ["Si", 0.5, 0.5, 0.3797], ["Si", 0.6667, 0.8333, 0.3797], ["Si", 0.5, 1.0, 0.3797], ["Si", 0.6667, 0.3333, 0.3797], ["Si", 0.8333, 0.6667, 0.3797], ["Si", 0.8333, 0.1667, 0.3797], ["C", 0.1667, 0.6667, 0.3659], ["C", 0.3333, 0.0, 0.3659], ["C", 0.1667, 0.1667, 0.3659], ["C", 0.3333, 0.5, 0.3659], ["C", 0.5, 0.8333, 0.3659], ["C", 0.5, 0.3333, 0.3659], ["C", 0.6667, 0.6667, 0.3659], ["C", 0.8333, 0.0, 0.3659], ["C", 0.6667, 0.1667, 0.3659], ["C", 0.8333, 0.5, 0.3659], ["C", 0.0, 0.8333, 0.3659], ["C", 0.0, 0.3333, 0.3659], ["H", 0.1667, 0.6667, 0.3425], ["H", 0.3333, 0.0, 0.3425], ["H", 0.1667, 0.1667, 0.3425], ["H", 0.3333, 0.5, 0.3425], ["H", 0.5, 0.8333, 0.3425], ["H", 0.5, 0.3333, 0.3425], ["H", 0.6667, 0.6667, 0.3425], ["H", 0.8333, 0.0, 0.3425], ["H", 0.6667, 0.1667, 0.3425], ["H", 0.8333, 0.5, 0.3425], ["H", 0.0, 0.8333, 0.3425], ["H", 0.0, 0.3333, 0.3425], ["Si", 0.9946, 0.491, 0.9966], ["Si", 0.1714, 0.8367, 0.9992], ["Si", 0.0, 0.0044, 0.0005], ["Si", 0.1655, 0.328, 0.0019], ["Si", 0.3323, 0.6612, 0.9997], ["Si", 0.3324, 0.1638, 0.0007], ["Si", 0.4977, 0.4978, 0.0005], ["Si", 0.6677, 0.8322, 0.0004], ["Si", 0.5001, 0.0035, 0.9987], ["Si", 0.665, 0.3321, 0.0007], ["Si", 0.836, 0.6719, 0.0001], ["Si", 0.8255, 0.1613, 0.002], ["C", 0.1629, 0.6623, 0.0109], ["C", 0.3349, 0.9992, 0.0145], ["C", 0.1667, 0.1642, 0.0147], ["C", 0.3316, 0.4974, 0.015], ["C", 0.4988, 0.8333, 0.0116], ["C", 0.4987, 0.3325, 0.0135], ["C", 0.6654, 0.6644, 0.0139], ["C", 0.8316, 0.9983, 0.0149], ["C", 0.6628, 0.1656, 0.0153], ["C", 0.8345, 0.5014, 0.0119], ["C", 0.0038, 0.837, 0.0133], ["C", 0.997, 0.3299, 0.0132], ["Si", 0.1653, 0.6654, 0.0542], ["Si", 0.3339, 0.9999, 0.0554], ["Si", 0.1665, 0.1658, 0.0557], ["Si", 0.3331, 0.4997, 0.0557], ["Si", 0.4998, 0.8337, 0.0545], ["Si", 0.4997, 0.3331, 0.0552], ["Si", 0.6664, 0.6662, 0.0552], ["Si", 0.8331, 0.9996, 0.0557], ["Si", 0.6652, 0.1659, 0.0558], ["Si", 0.8342, 0.5005, 0.0545], ["Si", 0.0011, 0.8344, 0.055], ["Si", 0.9995, 0.3334, 0.0551], ["C", 0.1667, 0.5, 0.0688], ["C", 0.3333, 0.8333, 0.0688], ["C", 0.1667, 1.0, 0.0688], ["C", 0.3333, 0.3333, 0.0688], ["C", 0.5, 0.6667, 0.0688], ["C", 0.5, 0.1667, 0.0688], ["C", 0.6667, 0.5, 0.0688], ["C", 0.8333, 0.8333, 0.0688], ["C", 0.6667, 1.0, 0.0688], ["C", 0.8333, 0.3333, 0.0688], ["C", 0.0, 0.6667, 0.0688], ["C", 0.0, 0.1667, 0.0688], ["Si", 0.1667, 0.5, 0.1103], ["Si", 0.3333, 0.8333, 0.1103], ["Si", 0.1667, 1.0, 0.1103], ["Si", 0.3333, 0.3333, 0.1103], ["Si", 0.5, 0.6667, 0.1103], ["Si", 0.5, 0.1667, 0.1103], ["Si", 0.6667, 0.5, 0.1103], ["Si", 0.8333, 0.8333, 0.1103], ["Si", 0.6667, 1.0, 0.1103], ["Si", 0.8333, 0.3333, 0.1103], ["Si", 0.0, 0.6667, 0.1103], ["Si", 0.0, 0.1667, 0.1103], ["C", 0.1667, 0.6667, 0.1241], ["C", 0.3333, 0.0, 0.1241], ["C", 0.1667, 0.1667, 0.1241], ["C", 0.3333, 0.5, 0.1241], ["C", 0.5, 0.8333, 0.1241], ["C", 0.5, 0.3333, 0.1241], ["C", 0.6667, 0.6667, 0.1241], ["C", 0.8333, 0.0, 0.1241], ["C", 0.6667, 0.1667, 0.1241], ["C", 0.8333, 0.5, 0.1241], ["C", 0.0, 0.8333, 0.1241], ["C", 0.0, 0.3333, 0.1241], ["Si", 0.1667, 0.6667, 0.1655], ["Si", 0.3333, 0.0, 0.1655], ["Si", 0.1667, 0.1667, 0.1655], ["Si", 0.3333, 0.5, 0.1655], ["Si", 0.5, 0.8333, 0.1655], ["Si", 0.5, 0.3333, 0.1655], ["Si", 0.6667, 0.6667, 0.1655], ["Si", 0.8333, 0.0, 0.1655], ["Si", 0.6667, 0.1667, 0.1655], ["Si", 0.8333, 0.5, 0.1655], ["Si", 0.0, 0.8333, 0.1655], ["Si", 0.0, 0.3333, 0.1655], ["C", 1.0, 0.5, 0.1792], ["C", 0.1667, 0.8333, 0.1792], ["C", 0.0, 0.0, 0.1792], ["C", 0.1667, 0.3333, 0.1792], ["C", 0.3333, 0.6667, 0.1792], ["C", 0.3333, 0.1667, 0.1792], ["C", 0.5, 0.5, 0.1792], ["C", 0.6667, 0.8333, 0.1792], ["C", 0.5, 1.0, 0.1792], ["C", 0.6667, 0.3333, 0.1792], ["C", 0.8333, 0.6667, 0.1792], ["C", 0.8333, 0.1667, 0.1792], ["Si", 1.0, 0.5, 0.2206], ["Si", 0.1667, 0.8333, 0.2206], ["Si", 0.0, 0.0, 0.2206], ["Si", 0.1667, 0.3333, 0.2206], ["Si", 0.3333, 0.6667, 0.2206], ["Si", 0.3333, 0.1667, 0.2206], ["Si", 0.5, 0.5, 0.2206], ["Si", 0.6667, 0.8333, 0.2206], ["Si", 0.5, 1.0, 0.2206], ["Si", 0.6667, 0.3333, 0.2206], ["Si", 0.8333, 0.6667, 0.2206], ["Si", 0.8333, 0.1667, 0.2206], ["C", 0.1667, 0.6667, 0.2345], ["C", 0.3333, 0.0, 0.2345], ["C", 0.1667, 0.1667, 0.2345], ["C", 0.3333, 0.5, 0.2345], ["C", 0.5, 0.8333, 0.2345], ["C", 0.5, 0.3333, 0.2345], ["C", 0.6667, 0.6667, 0.2345], ["C", 0.8333, 0.0, 0.2345], ["C", 0.6667, 0.1667, 0.2345], ["C", 0.8333, 0.5, 0.2345], ["C", 0.0, 0.8333, 0.2345], ["C", 0.0, 0.3333, 0.2345], ["H", 0.1667, 0.6667, 0.2579], ["H", 0.3333, 0.0, 0.2579], ["H", 0.1667, 0.1667, 0.2579], ["H", 0.3333, 0.5, 0.2579], ["H", 0.5, 0.8333, 0.2579], ["H", 0.5, 0.3333, 0.2579], ["H", 0.6667, 0.6667, 0.2579], ["H", 0.8333, 0.0, 0.2579], ["H", 0.6667, 0.1667, 0.2579], ["H", 0.8333, 0.5, 0.2579], ["H", 0.0, 0.8333, 0.2579], ["H", 0.0, 0.3333, 0.2579], ["Si", 0.4001, 0.6771, 0.9091], ["Si", 0.4234, 0.0236, 0.7956], ["Si", 0.3407, 0.4389, 0.7598], ["O", 0.3274, 0.1459, 0.9649], ["O", 0.7959, 0.1538, 0.9667], ["Si", 0.2608, 0.0389, 0.6573], ["Si", 0.2076, 0.2397, 0.8461], ["O", 0.6185, 0.4224, 0.8303], ["Si", 0.1077, 0.0201, 0.7066], ["N", 0.8224, 0.6389, 0.8696], ["O", 0.5062, 0.0148, 0.6366], ["O", 0.0131, 0.859, 0.6904], ["O", 0.3357, 0.2918, 0.7441], ["N", 0.242, 0.0431, 0.7303], ["Si", 0.7017, 0.5804, 0.8455], ["O", 0.8481, 0.7075, 0.9648], ["O", 0.4726, 0.8211, 0.6749], ["N", 0.6563, 0.835, 0.6373], ["O", 0.6066, 0.0889, 0.6949], ["O", 0.8621, 0.5682, 0.7305], ["O", 0.8131, 0.0644, 0.8022], ["Si", 0.919, 0.7684, 0.8936], ["O", 0.2713, 0.1576, 0.8664], ["O", 0.3508, 0.925, 0.825], ["O", 0.3078, 0.0168, 0.9136], ["O", 0.801, 0.1358, 0.6369], ["O", 0.3548, 0.1668, 0.6342], ["O", 0.7421, 0.0018, 0.7446], ["O", 0.4659, 0.1946, 0.797], ["Si", 0.865, 0.7121, 0.7425], ["O", 0.0668, 0.7768, 0.8147], ["Si", 0.8164, 0.9492, 0.7205], ["Si", 0.1055, 0.4776, 0.7969], ["O", 0.7785, 0.9615, 0.6867], ["Si", 0.6622, 0.2437, 0.7111], ["O", 0.6678, 0.318, 0.9651], ["Si", 0.9752, 0.6865, 0.7872], ["Si", 0.8918, 0.4458, 0.7476], ["O", 0.3176, 0.6449, 0.6357], ["Si", 0.3254, 0.4772, 0.9517], ["O", 0.9837, 0.3439, 0.8164], ["Si", 0.3355, 0.0116, 0.9485], ["N", 0.8382, 0.1603, 0.8607], ["N", 0.1736, 0.3442, 0.6375], ["O", 0.5571, 0.0065, 0.784], ["B", 0.3725, 0.2017, 0.7306], ["N", 0.2105, 0.4321, 0.7796], ["B", 0.7004, 0.8529, 0.9059], ["N", 0.0519, 0.4904, 0.8997], ["N", 0.7625, 0.2562, 0.9174], ["O", 0.9799, 0.464, 0.96], ["B", 0.2003, 0.9371, 0.7521], ["O", 0.0536, 0.1429, 0.8305], ["O", 0.0016, 0.3954, 0.734], ["Si", 0.0731, 0.1718, 0.9423], ["B", 0.3195, 0.5398, 0.7016], ["Si", 0.646, 0.6602, 0.7903], ["N", 0.1921, 0.1299, 0.6776], ["Si", 0.1279, 0.674, 0.897], ["O", 0.3326, 0.6287, 0.9641], ["Si", 0.4867, 0.9762, 0.6717], ["O", 0.475, 0.4895, 0.9645], ["O", 0.6604, 0.6794, 0.8261], ["N", 0.0107, 0.4835, 0.6377], ["N", 0.9812, 0.5333, 0.7792], ["N", 0.1742, 0.5018, 0.6879], ["Si", 0.9168, 0.1777, 0.8288], ["Si", 0.1433, 0.394, 0.8969], ["Si", 0.8589, 0.449, 0.6588], ["O", 0.2052, 0.8623, 0.9636], ["O", 0.5057, 0.2433, 0.7174], ["Si", 0.9837, 0.7702, 0.659], ["O", 0.9238, 0.6106, 0.6726], ["Si", 0.672, 0.1799, 0.9497], ["N", 0.3063, 0.4932, 0.9153], ["O", 0.6908, 0.8339, 0.9649], ["N", 0.5026, 0.0313, 0.9593], ["Si", 0.4953, 0.6958, 0.6551], ["O", 0.3466, 0.9916, 0.6795], ["N", 0.1787, 0.3211, 0.9643], ["O", 0.3366, 0.321, 0.8229], ["O", 0.2895, 0.9362, 0.7726], ["O", 0.5043, 0.5624, 0.6346], ["N", 0.8292, 0.3457, 0.6892], ["O", 0.0164, 0.7137, 0.9128], ["O", 0.713, 0.3776, 0.6379], ["Si", 0.6872, 0.9701, 0.7792], ["N", 0.5076, 0.4887, 0.7807], ["Si", 0.8184, 0.1517, 0.8955], ["O", 0.0546, 0.9226, 0.8817], ["Si", 0.8376, 0.8437, 0.9505], ["O", 0.6247, 0.7944, 0.7806], ["N", 0.5619, 0.7444, 0.8985], ["Si", 0.2001, 0.0562, 0.8947], ["O", 0.991, 0.0422, 0.7252], ["O", 0.2932, 0.7423, 0.9107], ["N", 0.1445, 0.8732, 0.6393], ["O", 0.8509, 0.7213, 0.6351], ["O", 0.0036, 0.2263, 0.6843], ["Si", 0.0925, 0.1911, 0.6591], ["Si", 0.4815, 0.3523, 0.8063], ["O", 0.734, 0.2953, 0.744], ["Si", 0.7974, 0.9896, 0.6515], ["N", 0.8193, 0.8226, 0.9142], ["Si", 0.9397, 0.3824, 0.9278], ["N", 0.9838, 0.0119, 0.9622], ["O", 0.05, 0.8115, 0.7545], ["O", 0.7331, 0.9948, 0.9111], ["O", 0.2022, 0.6292, 0.8163], ["N", 0.8149, 0.6825, 0.7789], ["O", 0.1673, 0.7406, 0.8643], ["N", 0.001, 0.2532, 0.9183], ["N", 0.9725, 0.0343, 0.6392], ["O", 0.3475, 0.5296, 0.73], ["Si", 0.1693, 0.4955, 0.6508], ["O", 0.1876, 0.3569, 0.866], ["Si", 0.9999, 0.3644, 0.6995], ["Si", 0.2029, 0.7681, 0.8302], ["O", 0.1705, 0.1547, 0.9174], ["O", 0.7811, 0.7804, 0.726], ["O", 0.4335, 0.5828, 0.6828]]}, "structure_after_r2scan": {"lattice_angstrom": [[9.228, 5.328, 0.0], [-9.228, 5.328, 0.0], [0.0, 0.0, 45.647]], "sites_fractional": [["Si", 0.0014, 0.4978, 0.6002], ["Si", 0.163, 0.8424, 0.6013], ["Si", 0.9955, 0.0065, 0.6012], ["Si", 0.1688, 0.3331, 0.5996], ["Si", 0.3296, 0.6658, 0.5982], ["Si", 0.3397, 0.1703, 0.599], ["Si", 0.5016, 0.5126, 0.6007], ["Si", 0.6642, 0.8313, 0.5996], ["Si", 0.5015, 0.0039, 0.6009], ["Si", 0.6756, 0.3444, 0.6023], ["Si", 0.8372, 0.6791, 0.5998], ["Si", 0.8272, 0.1625, 0.6011], ["C", 0.1648, 0.6713, 0.5877], ["C", 0.3346, 0.0009, 0.5864], ["C", 0.1688, 0.1673, 0.587], ["C", 0.3314, 0.5012, 0.5852], ["C", 0.4975, 0.834, 0.5869], ["C", 0.5054, 0.3425, 0.5887], ["C", 0.6689, 0.6697, 0.5854], ["C", 0.8291, 1.0, 0.5859], ["C", 0.6667, 0.1725, 0.5876], ["C", 0.8386, 0.5083, 0.5874], ["C", 0.0008, 0.8421, 0.5859], ["C", 0.9979, 0.3296, 0.5866], ["Si", 0.166, 0.6678, 0.5455], ["Si", 0.3331, 0.9992, 0.5452], ["Si", 0.1664, 0.1661, 0.5454], ["Si", 0.333, 0.4998, 0.5447], ["Si", 0.4994, 0.8334, 0.5452], ["Si", 0.5018, 0.3356, 0.546], ["Si", 0.6674, 0.6672, 0.5448], ["Si", 0.8326, 0.9995, 0.5451], ["Si", 0.6668, 0.168, 0.5457], ["Si", 0.8343, 0.5014, 0.5456], ["Si", 0.0001, 0.8353, 0.5451], ["Si", 0.999, 0.3318, 0.5453], ["C", 0.1667, 0.5, 0.5315], ["C", 0.3333, 0.8333, 0.5315], ["C", 0.1667, 1.0, 0.5315], ["C", 0.3333, 0.3333, 0.5315], ["C", 0.5, 0.6667, 0.5315], ["C", 0.5, 0.1667, 0.5315], ["C", 0.6667, 0.5, 0.5315], ["C", 0.8333, 0.8333, 0.5315], ["C", 0.6667, 1.0, 0.5315], ["C", 0.8333, 0.3333, 0.5315], ["C", 0.0, 0.6667, 0.5315], ["C", 0.0, 0.1667, 0.5315], ["Si", 0.1667, 0.5, 0.49], ["Si", 0.3333, 0.8333, 0.49], ["Si", 0.1667, 1.0, 0.49], ["Si", 0.3333, 0.3333, 0.49], ["Si", 0.5, 0.6667, 0.49], ["Si", 0.5, 0.1667, 0.49], ["Si", 0.6667, 0.5, 0.49], ["Si", 0.8333, 0.8333, 0.49], ["Si", 0.6667, 1.0, 0.49], ["Si", 0.8333, 0.3333, 0.49], ["Si", 0.0, 0.6667, 0.49], ["Si", 0.0, 0.1667, 0.49], ["C", 0.1667, 0.6667, 0.4762], ["C", 0.3333, 0.0, 0.4762], ["C", 0.1667, 0.1667, 0.4762], ["C", 0.3333, 0.5, 0.4762], ["C", 0.5, 0.8333, 0.4762], ["C", 0.5, 0.3333, 0.4762], ["C", 0.6667, 0.6667, 0.4762], ["C", 0.8333, 0.0, 0.4762], ["C", 0.6667, 0.1667, 0.4762], ["C", 0.8333, 0.5, 0.4762], ["C", 0.0, 0.8333, 0.4762], ["C", 0.0, 0.3333, 0.4762], ["Si", 0.1667, 0.6667, 0.4349], ["Si", 0.3333, 0.0, 0.4349], ["Si", 0.1667, 0.1667, 0.4349], ["Si", 0.3333, 0.5, 0.4349], ["Si", 0.5, 0.8333, 0.4349], ["Si", 0.5, 0.3333, 0.4349], ["Si", 0.6667, 0.6667, 0.4349], ["Si", 0.8333, 0.0, 0.4349], ["Si", 0.6667, 0.1667, 0.4349], ["Si", 0.8333, 0.5, 0.4349], ["Si", 0.0, 0.8333, 0.4349], ["Si", 0.0, 0.3333, 0.4349], ["C", 1.0, 0.5, 0.4212], ["C", 0.1667, 0.8333, 0.4212], ["C", 0.0, 0.0, 0.4212], ["C", 0.1667, 0.3333, 0.4212], ["C", 0.3333, 0.6667, 0.4212], ["C", 0.3333, 0.1667, 0.4212], ["C", 0.5, 0.5, 0.4212], ["C", 0.6667, 0.8333, 0.4212], ["C", 0.5, 1.0, 0.4212], ["C", 0.6667, 0.3333, 0.4212], ["C", 0.8333, 0.6667, 0.4212], ["C", 0.8333, 0.1667, 0.4212], ["Si", 1.0, 0.5, 0.3797], ["Si", 0.1667, 0.8333, 0.3797], ["Si", 0.0, 0.0, 0.3797], ["Si", 0.1667, 0.3333, 0.3797], ["Si", 0.3333, 0.6667, 0.3797], ["Si", 0.3333, 0.1667, 0.3797], ["Si", 0.5, 0.5, 0.3797], ["Si", 0.6667, 0.8333, 0.3797], ["Si", 0.5, 1.0, 0.3797], ["Si", 0.6667, 0.3333, 0.3797], ["Si", 0.8333, 0.6667, 0.3797], ["Si", 0.8333, 0.1667, 0.3797], ["C", 0.1667, 0.6667, 0.3659], ["C", 0.3333, 0.0, 0.3659], ["C", 0.1667, 0.1667, 0.3659], ["C", 0.3333, 0.5, 0.3659], ["C", 0.5, 0.8333, 0.3659], ["C", 0.5, 0.3333, 0.3659], ["C", 0.6667, 0.6667, 0.3659], ["C", 0.8333, 0.0, 0.3659], ["C", 0.6667, 0.1667, 0.3659], ["C", 0.8333, 0.5, 0.3659], ["C", 0.0, 0.8333, 0.3659], ["C", 0.0, 0.3333, 0.3659], ["H", 0.1667, 0.6667, 0.3425], ["H", 0.3333, 0.0, 0.3425], ["H", 0.1667, 0.1667, 0.3425], ["H", 0.3333, 0.5, 0.3425], ["H", 0.5, 0.8333, 0.3425], ["H", 0.5, 0.3333, 0.3425], ["H", 0.6667, 0.6667, 0.3425], ["H", 0.8333, 0.0, 0.3425], ["H", 0.6667, 0.1667, 0.3425], ["H", 0.8333, 0.5, 0.3425], ["H", 0.0, 0.8333, 0.3425], ["H", 0.0, 0.3333, 0.3425], ["Si", 0.9948, 0.4891, 0.9964], ["Si", 0.1716, 0.8347, 0.9994], ["Si", 0.9995, 0.0022, 0.0006], ["Si", 0.1662, 0.3264, 0.0016], ["Si", 0.3315, 0.6586, 0.9995], ["Si", 0.3323, 0.1619, 0.0007], ["Si", 0.4983, 0.497, 0.0005], ["Si", 0.6683, 0.8305, 0.0001], ["Si", 0.5006, 0.0016, 0.9988], ["Si", 0.6655, 0.3307, 0.0005], ["Si", 0.8363, 0.6701, 0.0001], ["Si", 0.8259, 0.1598, 0.0021], ["C", 0.1628, 0.6606, 0.011], ["C", 0.3352, 0.9978, 0.0146], ["C", 0.1669, 0.1626, 0.0148], ["C", 0.3318, 0.4959, 0.0151], ["C", 0.4989, 0.8311, 0.0115], ["C", 0.499, 0.3311, 0.0133], ["C", 0.6658, 0.663, 0.014], ["C", 0.8314, 0.9969, 0.015], ["C", 0.6634, 0.1647, 0.0153], ["C", 0.8346, 0.4998, 0.0118], ["C", 0.0041, 0.8352, 0.0135], ["C", 0.9977, 0.3285, 0.0131], ["Si", 0.1652, 0.6649, 0.054], ["Si", 0.334, 0.9997, 0.0553], ["Si", 0.1665, 0.1654, 0.0556], ["Si", 0.333, 0.4993, 0.0556], ["Si", 0.4998, 0.8333, 0.0544], ["Si", 0.4997, 0.3328, 0.055], ["Si", 0.6663, 0.6658, 0.0551], ["Si", 0.8329, 0.9993, 0.0556], ["Si", 0.6651, 0.1657, 0.0557], ["Si", 0.8341, 0.5002, 0.0544], ["Si", 0.0013, 0.8342, 0.0549], ["Si", 0.9996, 0.333, 0.0549], ["C", 0.1667, 0.5, 0.0688], ["C", 0.3333, 0.8333, 0.0688], ["C", 0.1667, 1.0, 0.0688], ["C", 0.3333, 0.3333, 0.0688], ["C", 0.5, 0.6667, 0.0688], ["C", 0.5, 0.1667, 0.0688], ["C", 0.6667, 0.5, 0.0688], ["C", 0.8333, 0.8333, 0.0688], ["C", 0.6667, 1.0, 0.0688], ["C", 0.8333, 0.3333, 0.0688], ["C", 0.0, 0.6667, 0.0688], ["C", 0.0, 0.1667, 0.0688], ["Si", 0.1667, 0.5, 0.1103], ["Si", 0.3333, 0.8333, 0.1103], ["Si", 0.1667, 1.0, 0.1103], ["Si", 0.3333, 0.3333, 0.1103], ["Si", 0.5, 0.6667, 0.1103], ["Si", 0.5, 0.1667, 0.1103], ["Si", 0.6667, 0.5, 0.1103], ["Si", 0.8333, 0.8333, 0.1103], ["Si", 0.6667, 1.0, 0.1103], ["Si", 0.8333, 0.3333, 0.1103], ["Si", 0.0, 0.6667, 0.1103], ["Si", 0.0, 0.1667, 0.1103], ["C", 0.1667, 0.6667, 0.1241], ["C", 0.3333, 0.0, 0.1241], ["C", 0.1667, 0.1667, 0.1241], ["C", 0.3333, 0.5, 0.1241], ["C", 0.5, 0.8333, 0.1241], ["C", 0.5, 0.3333, 0.1241], ["C", 0.6667, 0.6667, 0.1241], ["C", 0.8333, 0.0, 0.1241], ["C", 0.6667, 0.1667, 0.1241], ["C", 0.8333, 0.5, 0.1241], ["C", 0.0, 0.8333, 0.1241], ["C", 0.0, 0.3333, 0.1241], ["Si", 0.1667, 0.6667, 0.1655], ["Si", 0.3333, 0.0, 0.1655], ["Si", 0.1667, 0.1667, 0.1655], ["Si", 0.3333, 0.5, 0.1655], ["Si", 0.5, 0.8333, 0.1655], ["Si", 0.5, 0.3333, 0.1655], ["Si", 0.6667, 0.6667, 0.1655], ["Si", 0.8333, 0.0, 0.1655], ["Si", 0.6667, 0.1667, 0.1655], ["Si", 0.8333, 0.5, 0.1655], ["Si", 0.0, 0.8333, 0.1655], ["Si", 0.0, 0.3333, 0.1655], ["C", 1.0, 0.5, 0.1792], ["C", 0.1667, 0.8333, 0.1792], ["C", 0.0, 0.0, 0.1792], ["C", 0.1667, 0.3333, 0.1792], ["C", 0.3333, 0.6667, 0.1792], ["C", 0.3333, 0.1667, 0.1792], ["C", 0.5, 0.5, 0.1792], ["C", 0.6667, 0.8333, 0.1792], ["C", 0.5, 1.0, 0.1792], ["C", 0.6667, 0.3333, 0.1792], ["C", 0.8333, 0.6667, 0.1792], ["C", 0.8333, 0.1667, 0.1792], ["Si", 1.0, 0.5, 0.2206], ["Si", 0.1667, 0.8333, 0.2206], ["Si", 0.0, 0.0, 0.2206], ["Si", 0.1667, 0.3333, 0.2206], ["Si", 0.3333, 0.6667, 0.2206], ["Si", 0.3333, 0.1667, 0.2206], ["Si", 0.5, 0.5, 0.2206], ["Si", 0.6667, 0.8333, 0.2206], ["Si", 0.5, 1.0, 0.2206], ["Si", 0.6667, 0.3333, 0.2206], ["Si", 0.8333, 0.6667, 0.2206], ["Si", 0.8333, 0.1667, 0.2206], ["C", 0.1667, 0.6667, 0.2345], ["C", 0.3333, 0.0, 0.2345], ["C", 0.1667, 0.1667, 0.2345], ["C", 0.3333, 0.5, 0.2345], ["C", 0.5, 0.8333, 0.2345], ["C", 0.5, 0.3333, 0.2345], ["C", 0.6667, 0.6667, 0.2345], ["C", 0.8333, 0.0, 0.2345], ["C", 0.6667, 0.1667, 0.2345], ["C", 0.8333, 0.5, 0.2345], ["C", 0.0, 0.8333, 0.2345], ["C", 0.0, 0.3333, 0.2345], ["H", 0.1667, 0.6667, 0.2579], ["H", 0.3333, 0.0, 0.2579], ["H", 0.1667, 0.1667, 0.2579], ["H", 0.3333, 0.5, 0.2579], ["H", 0.5, 0.8333, 0.2579], ["H", 0.5, 0.3333, 0.2579], ["H", 0.6667, 0.6667, 0.2579], ["H", 0.8333, 0.0, 0.2579], ["H", 0.6667, 0.1667, 0.2579], ["H", 0.8333, 0.5, 0.2579], ["H", 0.0, 0.8333, 0.2579], ["H", 0.0, 0.3333, 0.2579], ["Si", 0.4082, 0.669, 0.9056], ["Si", 0.4266, 0.0103, 0.7953], ["Si", 0.3452, 0.4275, 0.76], ["O", 0.3267, 0.1419, 0.9649], ["O", 0.7946, 0.149, 0.967], ["Si", 0.2617, 0.0321, 0.6572], ["Si", 0.2111, 0.2308, 0.846], ["O", 0.6214, 0.409, 0.8308], ["Si", 0.1125, 0.0135, 0.7068], ["N", 0.8246, 0.6225, 0.871], ["O", 0.5071, 0.0104, 0.6365], ["O", 0.0187, 0.8531, 0.6902], ["O", 0.3399, 0.2807, 0.7444], ["N", 0.2463, 0.0333, 0.7302], ["Si", 0.7061, 0.5665, 0.8462], ["O", 0.8491, 0.7054, 0.965], ["O", 0.4739, 0.8161, 0.6747], ["N", 0.6589, 0.8317, 0.6375], ["O", 0.6107, 0.0825, 0.6945], ["O", 0.8667, 0.556, 0.7303], ["O", 0.815, 0.0497, 0.8028], ["Si", 0.9216, 0.7571, 0.8939], ["O", 0.2737, 0.1493, 0.8668], ["O", 0.3543, 0.9115, 0.8247], ["O", 0.3086, 0.0094, 0.9138], ["O", 0.8019, 0.1305, 0.637], ["O", 0.3536, 0.161, 0.6342], ["O", 0.7444, 0.9878, 0.7449], ["O", 0.4683, 0.181, 0.7971], ["Si", 0.8702, 0.7006, 0.7421], ["O", 0.0718, 0.7671, 0.8141], ["Si", 0.8203, 0.9381, 0.7206], ["Si", 0.1101, 0.4653, 0.797], ["O", 0.7831, 0.955, 0.687], ["Si", 0.6661, 0.2364, 0.7113], ["O", 0.6697, 0.3156, 0.9649], ["Si", 0.9799, 0.6751, 0.7869], ["Si", 0.8958, 0.4341, 0.7479], ["O", 0.3176, 0.6405, 0.6356], ["Si", 0.327, 0.4762, 0.9514], ["O", 0.9847, 0.3299, 0.8157], ["Si", 0.3365, 0.0081, 0.9487], ["N", 0.844, 0.1519, 0.861], ["N", 0.1755, 0.34, 0.6376], ["O", 0.5604, 0.9927, 0.7839], ["B", 0.3766, 0.1916, 0.7308], ["N", 0.2181, 0.4235, 0.7802], ["B", 0.7045, 0.8436, 0.9045], ["N", 0.0559, 0.4842, 0.8999], ["N", 0.7647, 0.2476, 0.9174], ["O", 0.9791, 0.4582, 0.9599], ["B", 0.2052, 0.9258, 0.7517], ["O", 0.0568, 0.1323, 0.8307], ["O", 0.0032, 0.3802, 0.7342], ["Si", 0.0768, 0.1676, 0.9423], ["B", 0.3229, 0.5318, 0.7018], ["Si", 0.6521, 0.6473, 0.7905], ["N", 0.1947, 0.1239, 0.6777], ["Si", 0.1325, 0.6675, 0.8966], ["O", 0.3278, 0.623, 0.9643], ["Si", 0.4889, 0.9715, 0.6715], ["O", 0.4775, 0.492, 0.9645], ["O", 0.672, 0.6689, 0.8263], ["N", 0.0134, 0.4809, 0.6379], ["N", 0.9865, 0.5222, 0.779], ["N", 0.1772, 0.4962, 0.6882], ["Si", 0.9195, 0.1658, 0.8287], ["Si", 0.1457, 0.3864, 0.8968], ["Si", 0.8605, 0.4429, 0.659], ["O", 0.2067, 0.8594, 0.9639], ["O", 0.5106, 0.2361, 0.7173], ["Si", 0.9857, 0.7636, 0.659], ["O", 0.9212, 0.6037, 0.6726], ["Si", 0.673, 0.1769, 0.9496], ["N", 0.3114, 0.4881, 0.9148], ["O", 0.6922, 0.8309, 0.9647], ["N", 0.5034, 0.0296, 0.9595], ["Si", 0.4987, 0.6921, 0.6552], ["O", 0.3491, 0.9863, 0.6794], ["N", 0.1823, 0.3182, 0.9641], ["O", 0.3411, 0.3095, 0.8232], ["O", 0.2948, 0.9235, 0.7719], ["O", 0.5048, 0.5591, 0.6344], ["N", 0.8331, 0.3397, 0.6892], ["O", 0.0245, 0.7091, 0.9134], ["O", 0.715, 0.372, 0.6379], ["Si", 0.69, 0.9558, 0.7795], ["N", 0.5127, 0.4762, 0.7811], ["Si", 0.8191, 0.142, 0.8955], ["O", 0.0556, 0.9119, 0.8815], ["Si", 0.8393, 0.8412, 0.9503], ["O", 0.6291, 0.7808, 0.781], ["N", 0.5694, 0.7342, 0.8949], ["Si", 0.2, 0.0463, 0.8946], ["O", 0.9944, 0.0326, 0.7254], ["O", 0.3021, 0.735, 0.9083], ["N", 0.1458, 0.8671, 0.6392], ["O", 0.8536, 0.717, 0.635], ["O", 0.0069, 0.2194, 0.6846], ["Si", 0.0963, 0.1862, 0.6592], ["Si", 0.4857, 0.3396, 0.8065], ["O", 0.7378, 0.2832, 0.7442], ["Si", 0.8009, 0.9856, 0.6517], ["N", 0.8216, 0.814, 0.9141], ["Si", 0.9423, 0.3764, 0.9277], ["N", 0.9839, 0.0093, 0.9625], ["O", 0.0545, 0.801, 0.7539], ["O", 0.734, 0.9838, 0.9107], ["O", 0.2037, 0.6149, 0.8173], ["N", 0.8203, 0.6714, 0.7784], ["O", 0.1648, 0.7315, 0.8639], ["N", 0.0037, 0.2476, 0.9186], ["N", 0.9752, 0.032, 0.6389], ["O", 0.3506, 0.5153, 0.7297], ["Si", 0.1714, 0.4911, 0.651], ["O", 0.1906, 0.3483, 0.866], ["Si", 0.0032, 0.3574, 0.6996], ["Si", 0.2055, 0.7562, 0.8299], ["O", 0.1672, 0.1424, 0.9173], ["O", 0.7868, 0.7694, 0.7254], ["O", 0.4372, 0.5798, 0.6828]]}, "definitions": "The barrier for holes is the channel's valence edge less the insulator's, and that for electrons is the insulator's conduction edge less the channel's. By our own rule, the glass's valence edge passes over one filled level for every 20 anions, which in oxides usually puts it 0.2 to 0.7 eV under the highest, and with nitrogen can put it further. Its conduction edge passes over up to as many empty levels that are spread over fewer than ten atoms.", "run_times": ["r²SCAN and HSE06 on the channel's crystal (8 atoms): 8 s on 16 vCPUs (Intel Xeon).", "melt, quench and vibrations of the glass with PET-MAD, 6 runs (121 atoms): 959 to 3,407 s each on 4 vCPUs (AMD EPYC, Intel Xeon).", "r²SCAN relaxation of the glass in the DFT code, 6 runs (121 atoms): 164 to 285 s each on 16 vCPUs (AMD EPYC, Intel Xeon).", "levels of the glass in the DFT code, once with HSE06 and twice with dielectric-dependent PBE0, 6 runs (121 atoms): 162 to 346 s each on 16 vCPUs (AMD EPYC, Intel Xeon).", "melt and quench of the insulator on the channel with PET-MAD, 10 runs (289 atoms): 600 to 1,843 s each on 16 vCPUs (Intel Xeon).", "r²SCAN relaxation of the stack in the DFT code, 10 runs (385 atoms): 162 to 666 s each on 16 vCPUs (AMD EPYC, Intel Xeon)."]}